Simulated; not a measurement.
{"formula": "La12Zn5Sn", "space_group": "Immm", "property": "relaxed structure and formation energy", "method": {"name": "r²SCAN", "program": "dft", "known_error": "On alloys and other crystals with few anions or none in our tests, it missed measured formation enthalpies by 0.05 eV per atom and volumes by 1.5% on average. Its competing phases and elements may have used any of our builds. Put on one zero, their energies agreed within 0.13 meV per atom in nine of ten, but about one magnetic run in fifty ended in another state."}, "notes": ["A learned potential took the relaxation's first steps, and DFT finished it. No distortion of lower symmetry was looked for, except any that an order of spins or orbitals brings, so the crystal may be unstable against one.", "The values with spin–orbit coupling rest on a further run, with no atom moved. All the others leave it out.", "The hull is built from a list of measured and predicted phases of these elements, in the same method. Most of those were relaxed by a learned potential and then loosely by DFT, which in a few left the potential's cell as it was.", "The states at the Fermi level are averaged over about 0.1 eV.", "A label such as La1 counts that element's sites, in the structure's order.", "The formation energy is relative to double hcp La, hcp Zn and grey Sn.", "Our list of phases has no other structure of this formula, so none was compared.", "r²SCAN puts grey tin, the reference for Sn, about 0.1 eV per atom too far below white tin, the metal (against the real difference in Mehl et al., arXiv:2010.07168). So a metal's formation energy can be about 0.1 eV too high for each Sn atom, as our fit to measured intermetallics also finds, with a wide scatter. That changes its energy above the hull only where elemental Sn is a competing phase."], "values": {"formation_energy_eV_per_atom": -0.273, "energy_above_hull_meV_per_atom": 52, "cohesive_energy_eV_per_atom": 3.48, "band_gap_eV": 0.0, "states_at_fermi_level_per_eV_per_atom": 1.01, "unenhanced_sommerfeld_coefficient_mJ_per_K2_per_mol_of_atoms": 2.38, "density_g_per_cm3": 6.25, "volume_Å3_per_atom": 31.19, "magnetic_order": "none", "formation_energy_with_spin_orbit_eV_per_atom": -0.273, "band_gap_with_spin_orbit_eV": 0.0, "states_at_fermi_level_with_spin_orbit_per_eV_per_atom": 1.01, "dimensions_of_bonding": 3, "is_polar": false, "nearest_neighbours_Å": {"Zn–Zn": 2.58, "La–Zn": 3.03, "La–Sn": 3.42}, "neighbours": {"La1": "3 Zn (1 at 3.03, 1 at 3.20 and 1 at 3.58 Å), 9 La at 3.57 to 4.07 Å and 1 Sn at 3.90 Å", "La2": "3 Zn (1 at 3.10 and 2 at 3.25 Å), 1 Sn at 3.42 Å and 6 La (2 at 3.57, 2 at 3.70 and 2 at 3.84 Å)", "La3": "4 Zn (2 at 3.13, 1 at 3.31 and 1 at 3.34 Å), 5 La (2 at 3.71, 1 at 3.79 and 2 at 3.84 Å) and 1 Sn at 3.74 Å", "Zn1": "8 La (4 at 3.20 and 4 at 3.34 Å)", "Zn2": "1 Zn at 2.58 Å and 8 La (2 at 3.03, 4 at 3.25 and 2 at 3.31 Å)", "Zn3": "1 Zn at 2.86 Å and 8 La (2 at 3.10, 4 at 3.13 and 2 at 3.58 Å)", "Sn": "12 La (4 at 3.42, 4 at 3.74 and 4 at 3.90 Å) [icosahedron]"}, "lowest_mixture_of_other_formulas": [{"formula": "La2Zn", "space_group": "I4/mmm", "share_of_atoms": 0.833, "formation_energy_eV_per_atom": -0.242, "structure_is_by_analogy": true}, {"formula": "La5Sn3", "space_group": "P6_3/mcm", "share_of_atoms": 0.111, "formation_energy_eV_per_atom": -0.832, "structure_is_from": "the Materials Project"}, {"formula": "La3Sn", "space_group": "Pm-3m", "share_of_atoms": 0.056, "formation_energy_eV_per_atom": -0.556, "structure_is_from": "the Materials Project"}], "energy_above_that_mixture_meV_per_atom": 52}, "structure": {"cell": {"a": 9.565, "b": 10.064, "c": 11.664}, "sites": [["La", "8l", 0, 0.1997, 0.2131], ["La", "8m", 0.2807, 0, 0.3182], ["La", "8n", 0.2874, 0.1882, 0], ["Zn", "2a", 0, 0, 0], ["Zn", "4g", 0, 0.3718, 0], ["Zn", "4j", 0.5, 0, 0.1228], ["Sn", "2c", 0.5, 0.5, 0]], "relaxed_in": "r²SCAN", "before_relaxation": {"source": "a calculated one from the Alexandria database", "space_group": "Immm", "cell": {"a": 9.764, "b": 9.877, "c": 11.461}, "sites": [["La", "8l", 0, 0.1932, 0.2294], ["La", "8m", 0.2827, 0, 0.3191], ["La", "8n", 0.2824, 0.1934, 0], ["Zn", "2a", 0, 0, 0], ["Zn", "4g", 0, 0.3647, 0], ["Zn", "4j", 0.5, 0, 0.1201], ["Sn", "2c", 0.5, 0.5, 0]]}}, "notes_on_the_results": {"notes": ["No lower state came from starting with parallel or opposed spins. The first, coarse run had moments, which died in the relaxation."]}, "run_times": {"relaxation_and_ground_state": ["The learned potential PET-MAD, first guess at the structure, which DFT may not use (18 atoms): 10 s on 4 vCPUs (AMD EPYC).", "r²SCAN single point, 2 runs (18 atoms): 42 s (72 k-points, light settings) and 3.1 min (16 k-points, spin-polarised) on 4 vCPUs (Intel Xeon).", "r²SCAN single point, 16 runs: from 15 s to 1.9 min (both of those: 18 atoms, 72 k-points, spin-polarised, light settings) on 16 vCPUs, summing to 16 min.", "r²SCAN relaxation, 2 runs (18 atoms, 72 k-points, spin-polarised, 8 steps): 2.0 to 2.7 min each on 16 vCPUs (Intel Xeon).", "r²SCAN single point with band energies (18 atoms, 96 k-points, bands at 90 k-points): 54 s on 16 vCPUs (Intel Xeon).", "r²SCAN single point with density of states (18 atoms, 45 k-points, 360-point k-mesh for the density of states): 18 s on 16 vCPUs (AMD EPYC).", "r²SCAN+SOC single point with density of states (18 atoms, 45 k-points, 360-point k-mesh for the density of states): 80 s on 16 vCPUs (AMD EPYC).", "Together these used 6.5 vCPU-hours."]}}